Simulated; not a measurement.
{"formula": "CaGd2O4", "space_group": "Pnma", "property": "band gap", "method": {"name": "HSE06, without phonons or spin–orbit coupling", "program": "dft", "known_error": "In our tests on crystals other than halides to which it gave 4 to 6 eV, HSE06 missed 14 measured band gaps by 0.4 eV on average, nearly always too narrow, and 28 edges of absorption by as much, either way."}, "notes": ["HSE06 with spin–orbit coupling isn't set up here for magnets.", "Coordinates of k are in the reciprocal axes of the conventional cell.", "The remaining notes are on the crystal's structure and ground state.", "r²SCAN can choose the wrong magnetic order, or give one to a crystal that really has none."], "values": {"band_gap_eV": 5.0, "gap_type": "direct", "valence_top_at": "Γ", "conduction_bottom_at": "Γ", "least_direct_gap_eV": 5.0, "band_gap_with_spin_orbit_eV": null}, "structure": {"cell": {"a": 9.758, "b": 3.44, "c": 11.807}, "sites": [["Ca", "4c", 0.2537, 0.25, 0.1467], ["Gd", "4c", 0.0646, 0.25, 0.8828], ["Gd", "4c", 0.0984, 0.25, 0.3919], ["O", "4c", 0.0182, 0.25, 0.2101], ["O", "4c", 0.0661, 0.25, 0.5868], ["O", "4c", 0.2728, 0.25, 0.8055], ["O", "4c", 0.3519, 0.25, 0.5109]], "relaxed_in": "r²SCAN", "starting_structure": "a calculated one from the Alexandria database"}, "ground_state": {"method": "r²SCAN", "program": "dft", "energy_above_hull_meV_per_atom": 75, "band_gap_eV": 3.83, "magnetic_order": "antiferromagnetic"}, "notes_on_the_results": {"notes": ["The valence bands are as high at the zone-boundary point k = (0, 0, 0.5), to within 0.01 eV."]}, "run_times": {"this_property": ["HSE06 single point with band energies (28 atoms, 12 k-points, bands at 5 k-points, spin-polarised): 75 s on 16 vCPUs (AMD EPYC)."]}}